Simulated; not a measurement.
{"fragment": "CoH(PF3)", "formula": "CoPHF3", "face": "CoSi₂(111)", "about": "Part of a network of reactions for the thermal atomic layer deposition of CoSi2 on itself. The slab was cut from the crystal at rev-vdW-DF2's lattice (a = 5.349 Å), and is 10.7 Å thick, with its lowest 50% of atoms held and Si outermost. In rev-vdW-DF2 it had the lowest surface energy of 18 endings of 9 low-index faces that aren't polar, each in its smallest cell, at chemical potentials midway between those of the film's equilibria with its two neighbouring solids. In rev-vdW-DF2's tests of this slab with Cl, CO and an adatom, a finer k-mesh than the energies' moved an energy of adsorption by up to 0.02 eV (1.6%), a wider cell (where the site was the same) by 0.01 eV (1.2%), and more held layers by 0.09 eV (7.5%), where the percentages are of those energies' mean size.", "method": "Plane-wave PAW DFT. rev-vdW-DF2 made the structures and vibrations, from starts that learned potentials proposed, and r²SCAN+rVV10, optB88-vdW and RPBE are single points on those structures. optB88-vdW is close kin to rev-vdW-DF2, so their agreement shows little, and RPBE has no dispersion, so it binds large fragments too weakly. A star marks what is adsorbed. Each fragment is alone in its cell on a clean face, where a film that grows is crowded and rough. Energies are electronic, with no zero-point energy unless they say so. The slab is Co36Si72, with its lowest 54 atoms held, in a cell of 1.12 nm² by 27.5 Å, with a dipole correction. Its k-mesh is 2×2 shifted for structures and 3×3 shifted for energies, which are extrapolated from a Gaussian smearing of 0.2 eV. Each energy had a search for lower electronic states. rev-vdW-DF2's also tested for a magnet, and the other methods have spin only where it found one. Free molecules and solids were relaxed in rev-vdW-DF2 too, in cells and meshes of their own, and each method has one cutoff for them and the slab. Atoms count as bonded within 1.22 times the sum of their covalent radii plus 0.1 Å, and hollows of different stacking aren't told apart. Wavenumbers are with the slab held still, so by the reduced mass the stretch of a bond to one of its atoms is too low, by up to about half where that atom is much the lighter.", "search": "The learned potential PET-MAD relaxed 112 starts, which were made by docking it at random sites. It then tried 96 changes to the lowest. Another learned potential relaxed 144 more starts. DFT relaxed 4 of the proposed structures.", "known_errors": ["Against 9 binding energies of H, O and small molecules on Ru, Rh and Ir, derived from measurements, the mean absolute error was 0.33 eV (29% of the mean size) in rev-vdW-DF2, 0.49 (43%) in r²SCAN+rVV10, 0.33 (29%) in optB88-vdW and 0.29 (25%) in RPBE. In rev-vdW-DF2, all of them were too strong. RPBE's error is mostly that of NH₃ and two alkanes, which it binds too weakly or not at all. In rev-vdW-DF2, 7 differences between them of over 0.2 eV (0.61 on average) were 25% off, and 100% had the right sign. So rev-vdW-DF2 missed our pass mark (0.2 eV and 25%, with differences under 50% off and 85% right in sign). Trends between faces are barely tested. No measured case had a halogen, a precursor or a large ligand, or was on Mo or a compound.", "In all 26 whole reactions that were checked against tabulated enthalpies (of metal halides, carbonyls and RuO₄), all four methods put the way from the gaseous precursor to the film too far uphill, by a mean 1.6 to 1.9 eV a molecule (47% to 57% of the mean size). Their spread doesn't show this error, and how it's shared among the steps is unknown.", "A random 75 early fragments were searched again, about three times as hard and from another seed. In rev-vdW-DF2 that found a state over 0.1 eV lower (3% of a mean formation energy) in 6 of them, by at most 0.8 eV. The larger ones among them had had about 50 to 65 starts on PET-MAD, where later ones have 112."], "first_starts_that_became_something_else_on_PET-MAD": {"CoH(PF2)* + F*": 23, "CoH(PF2)F*": 2}, "formation_energy_eV": {"reaction": "Co(solid) + 3 HF(g) + PH3(g) → CoH(PF3)* + 2.5 H2(g)", "rev-vdW-DF2": -3.56, "r²SCAN+rVV10": -3.82, "optB88-vdW": -3.59, "RPBE": -2.73, "range": "1.09 eV, 32% of their mean size (0.26 eV without RPBE)", "signs": "agree"}, "in_rev-vdW-DF2": {"bonded": "Co to 3 Co and 4 Si; H to 1 Co", "bonds_to_the_slab_Å": {"Co1–Si(s)": [2.32, 2.32, 2.33, 2.38], "Co1–Co(s)": [2.52, 2.66, 2.66], "H6–Co(s)": [1.7]}, "own_bonds_Å": {"Co1–P3": 2.06, "F2–P3": 1.58, "P3–F4": 1.58, "P3–F5": 1.58, "Co1–H6": 1.62}, "bader_charge_e": -0.39, "bader_charges_e": {"Co1": -0.16, "F2": -0.8, "P3": 2.35, "F4": -0.8, "F5": -0.79, "H6": -0.18}, "work_function_eV": {"clean": 5.15, "with_it": 5.31}, "d_band_centre_of_the_bonded_atoms_when_clean_eV": -1.26, "largest_move_of_a_slab_atom_Å": 0.16, "wavenumbers_cm-1": "23 26 37 131 157 159 214 225 245 337 350 352 498 818 820 825 948 1374", "poses_and_their_eV_above_it_on_the_structures_mesh": [["Co to 3 Co and 4 Si; H to 1 Co", 0.0], ["Co to 3 Co and 4 Si; H to 1 Si", 0.09]], "structure_Å": "Co1 0.00 0.00 0.79; F2 1.72 -0.42 3.42; P3 0.39 0.19 2.81; F4 0.52 1.63 3.46; F5 -0.62 -0.42 3.86; H6 -1.41 -0.78 1.01; Si(s) 0.08 0.04 -1.54; Co(s) -1.81 -1.05 -0.62; Co(s) 1.95 -1.05 -0.69; Co(s) 0.07 2.21 -0.69; Si(s) 0.14 -2.21 0.11; Si(s) -1.84 1.23 0.12; Si(s) 1.96 1.13 0.08"}, "run_times": ["a search for a fragment's poses with the learned potential PET-MAD (114 atoms): 1,258 s on 16 vCPUs (AMD EPYC).", "relaxations with a learned potential, and not DFT (114 atoms): 34 s on one shared H100.", "rev-vdW-DF2 relaxation of a slab, 5 runs (108 to 114 atoms): 32 to 395 s each on 16 vCPUs (AMD EPYC, Intel Xeon).", "rev-vdW-DF2 single point on a slab, with a search for lower electronic states, 3 runs (108 to 114 atoms): 19 to 412 s each on 16 vCPUs (AMD EPYC, Intel Xeon).", "r²SCAN+rVV10 single point on a slab, with a search for lower electronic states, 2 runs (108 to 114 atoms): 115 to 176 s each on 16 vCPUs (AMD EPYC).", "optB88-vdW single point on a slab, with a search for lower electronic states, 2 runs (108 to 114 atoms): 45 to 75 s each on 16 vCPUs (AMD EPYC, Intel Xeon).", "RPBE single point on a slab, with a search for lower electronic states, 2 runs (108 to 114 atoms): 34 to 54 s each on 16 vCPUs (AMD EPYC).", "rev-vdW-DF2 force constants of an adsorbate by finite differences in the DFT code (114 atoms): 816 s on 16 vCPUs (AMD EPYC)."]}